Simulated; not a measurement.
{"formula": "PbSO3", "space_group": "P2_1/m", "property": "infrared spectrum", "method": {"name": "r²SCAN, from the harmonic vibrations at Γ and the Born charges", "program": "dft", "known_error": "In our tests of r²SCAN on 200 measured infrared and Raman lines of 41 crystals, half of the frequencies were within 1.6% and nine in ten within 7%, soft ones worst, but no intensity was compared with a measurement."}, "notes": ["By symmetry, the optical modes are 9Ag + 6Bg, seen in Raman spectra alone; and 5Au + 7Bu, seen in infrared spectra alone.", "Only a few kinds of bond are examined in naming a mode's motion, so it may also stretch others.", "The lines are at their harmonic, transverse frequencies. Stability away from Γ wasn't calculated. Intensities are areas, averaged over directions and for a mole of the formula as it's written. A relative one has the largest as 100, and is null where symmetry forbids the line. Brackets give the direction of the field that is absorbed. Only the main shares of the kinetic energy are given.", "The values leave out spin–orbit coupling.", "The remaining notes are on the crystal's structure and ground state.", "The gap in r²SCAN is typically 20 to 30% too narrow, by our tests.", "With spin–orbit coupling a gap in r²SCAN is usually too narrow, so it needn't be nearer the real one than the gap without."], "caution": "Some of these results are doubtful; see the notes after them.", "values": {"infrared_active_lines": 12, "strongest_line_cm-1": 901, "its_intensity_km_per_mol": 1130, "total_intensity_km_per_mol": 3491, "highest_polar_longitudinal_frequency_cm-1": 1004, "lines": [{"frequency_cm-1": 50, "symmetry": "Ag", "relative_intensity": null, "raman_active": true, "kinetic_energy": "Pb 100%"}, {"frequency_cm-1": 52, "symmetry": "Bg", "relative_intensity": null, "raman_active": true, "kinetic_energy": "Pb 94%"}, {"frequency_cm-1": 66, "symmetry": "Au (∥ b)", "relative_intensity": 25, "raman_active": false, "kinetic_energy": "O 57%, Pb 26%, S 17%", "motion": "shifts SO₃ groups"}, {"frequency_cm-1": 67, "symmetry": "Ag", "relative_intensity": null, "raman_active": true, "kinetic_energy": "Pb 98%"}, {"frequency_cm-1": 88, "symmetry": "Bu (⊥ b)", "relative_intensity": 27, "raman_active": false, "kinetic_energy": "O 53%, Pb 27%, S 20%", "motion": "shifts SO₃ groups"}, {"frequency_cm-1": 93, "symmetry": "Bu (⊥ b)", "relative_intensity": 20, "raman_active": false, "kinetic_energy": "O 44%, S 28%, Pb 28%", "motion": "shifts SO₃ groups"}, {"frequency_cm-1": 94, "symmetry": "Bg", "relative_intensity": null, "raman_active": true, "kinetic_energy": "O 63%, S 37%", "motion": "shifts SO₃ groups"}, {"frequency_cm-1": 117, "symmetry": "Ag", "relative_intensity": null, "raman_active": true, "kinetic_energy": "O 57%, S 42%", "motion": "shifts SO₃ groups"}, {"frequency_cm-1": 138, "symmetry": "Au (∥ b)", "relative_intensity": 0, "raman_active": false, "kinetic_energy": "O 100%", "motion": "turns SO₃ groups"}, {"frequency_cm-1": 140, "symmetry": "Bg", "relative_intensity": null, "raman_active": true, "kinetic_energy": "O 93%", "motion": "turns SO₃ groups"}, {"frequency_cm-1": 145, "symmetry": "Ag", "relative_intensity": null, "raman_active": true, "kinetic_energy": "O 64%, S 36%", "motion": "shifts SO₃ groups"}, {"frequency_cm-1": 166, "symmetry": "Au (∥ b)", "relative_intensity": 1, "raman_active": false, "kinetic_energy": "O 83%", "motion": "turns SO₃ groups"}, {"frequency_cm-1": 193, "symmetry": "Ag", "relative_intensity": null, "raman_active": true, "kinetic_energy": "O 93%", "motion": "turns SO₃ groups"}, {"frequency_cm-1": 198, "symmetry": "Bg", "relative_intensity": null, "raman_active": true, "kinetic_energy": "O 93%", "motion": "turns SO₃ groups"}, {"frequency_cm-1": 212, "symmetry": "Bu (⊥ b)", "relative_intensity": 3, "raman_active": false, "kinetic_energy": "O 88%", "motion": "turns SO₃ groups"}, {"frequency_cm-1": 466, "symmetry": "Bg", "relative_intensity": null, "raman_active": true, "kinetic_energy": "O 86%", "motion": "bends SO₃ groups"}, {"frequency_cm-1": 468, "symmetry": "Ag", "relative_intensity": null, "raman_active": true, "kinetic_energy": "O 85%", "motion": "bends SO₃ groups"}, {"frequency_cm-1": 469, "symmetry": "Au (∥ b)", "relative_intensity": 5, "raman_active": false, "kinetic_energy": "O 85%, S 15%", "motion": "bends SO₃ groups"}, {"frequency_cm-1": 485, "symmetry": "Bu (⊥ b)", "relative_intensity": 9, "raman_active": false, "kinetic_energy": "O 84%, S 15%", "motion": "bends SO₃ groups"}, {"frequency_cm-1": 620, "symmetry": "Bu (⊥ b)", "relative_intensity": 15, "raman_active": false, "kinetic_energy": "O 64%, S 36%", "motion": "bends SO₃ groups"}, {"frequency_cm-1": 621, "symmetry": "Ag", "relative_intensity": null, "raman_active": true, "kinetic_energy": "O 67%, S 33%", "motion": "bends SO₃ groups"}, {"frequency_cm-1": 853, "symmetry": "Au (∥ b)", "relative_intensity": 91, "raman_active": false, "kinetic_energy": "O 59%, S 41%", "motion": "stretches S–O antisymmetrically"}, {"frequency_cm-1": 880, "symmetry": "Bg", "relative_intensity": null, "raman_active": true, "kinetic_energy": "O 60%, S 40%", "motion": "stretches S–O antisymmetrically"}, {"frequency_cm-1": 898, "symmetry": "Ag", "relative_intensity": null, "raman_active": true, "kinetic_energy": "O 60%, S 40%", "motion": "stretches S–O antisymmetrically"}, {"frequency_cm-1": 901, "symmetry": "Bu (⊥ b)", "relative_intensity": 100, "raman_active": false, "kinetic_energy": "O 60%, S 40%", "motion": "stretches S–O antisymmetrically"}, {"frequency_cm-1": 928, "symmetry": "Bu (⊥ b)", "relative_intensity": 14, "raman_active": false, "kinetic_energy": "O 74%, S 26%", "motion": "stretches S–O symmetrically"}, {"frequency_cm-1": 937, "symmetry": "Ag", "relative_intensity": null, "raman_active": true, "kinetic_energy": "O 73%, S 27%", "motion": "stretches S–O symmetrically"}]}, "structure": {"cell": {"a": 4.514, "b": 5.345, "c": 6.351, "beta": 105.86}, "sites": [["Pb", "2e", 0.1439, 0.25, 0.2777], ["S", "2e", 0.412, 0.25, 0.8262], ["O", "2e", 0.7625, 0.25, 0.8665], ["O", "4f", 0.301, 0.0243, 0.6743]], "relaxed_in": "r²SCAN", "starting_structure": "a measured one from the Crystallography Open Database"}, "ground_state": {"method": "r²SCAN", "program": "dft", "energy_above_hull_meV_per_atom": 100, "magnetic_order": "none"}, "notes_on_the_results": {"notes": ["The second strongest line, at 853 cm⁻¹, is 91% as strong as the strongest, so a small error could make them change places.", "The Born charges, as means over directions and each element's atoms, are 3.55 for Pb, 2.60 for S and −2.05 for O. A line's dipole needn't follow from the mean Born charges, since their principal values run from 1.16 to 3.37 for S and from −3.14 to −1.25 for O."]}, "run_times": {"this_property": ["r²SCAN DFPT Γ-point phonons, permittivity and Born charges with their ground state (10 atoms, 60 k-points, further k-points of its own for the field's response): 21 s on 16 vCPUs (Intel Xeon).", "r²SCAN DFPT Γ-point phonons with their ground state (10 atoms, 240 k-points): 18 s on 16 vCPUs (AMD EPYC).", "Together these used 10 vCPU-minutes."]}}